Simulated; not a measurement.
{"formula": "VI2", "space_group": "P-3m1", "property": "altermagnetism and spin splitting", "method": {"name": "r²SCAN+U+rVV10 (U = 1 eV on V)", "program": "dft", "known_error": "Its classing of a given order agreed with a second analysis for all 137 antiferromagnets in our tests, so it is as sure as the calculated order and structure."}, "notes": ["These values belong to the calculated collinear order, which may well not be the real one, and another order would have others.", "The values leave out spin–orbit coupling.", "The remaining notes are on the crystal's structure and ground state.", "In our tests on five chlorides and bromides, the gap in r²SCAN with a U was up to 1.5 eV too narrow.", "r²SCAN+U+rVV10 can choose the wrong magnetic order, or give one to a crystal that really has none."], "caution": "The crystal's structure or ground state is in some doubt; see the notes after the results.", "structure": {"cell": {"a": 4.085, "c": 6.762}, "sites": [["V", "1a", 0, 0, 0], ["I", "2d", "1/3", "2/3", 0.2397]], "relaxed_in": "r²SCAN+U+rVV10 (U = 1 eV on V)", "starting_structure": "a calculated one from the Materials Project"}, "values": {"is_altermagnet": false, "largest_spin_moment_within_a_sphere_μB": 2.69}, "ground_state": {"method": "r²SCAN+U+rVV10", "program": "dft", "energy_above_hull_meV_per_atom": 0, "magnetic_order": "antiferromagnetic", "kind_of_order_is_decided_in_this_method": false}, "notes_on_the_results": {"notes": ["In the calculated order, spins are opposed in 1/3 of the V–V pairs at 4.08 Å. The real crystal's pattern can be another.", "It isn't an altermagnet, since a translation takes one spin's atoms to the other's, which makes the two spins' bands the same at every k-point. None of the orders that were searched is one.", "The remaining notes are on the crystal's structure and ground state.", "In its magnetic order, a distortion strains the crystal by up to 0.5% and shifts atoms by up to 0.02 Å, which is averaged out in the structure that is given."]}}